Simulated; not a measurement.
{"formula": "Au2HfAl", "space_group": "Fm-3m", "property": "relaxed structure and ground state", "method": {"name": "r²SCANh", "program": "dft", "in_general": "The crystal is relaxed with density functional theory in a plane-wave PAW code, using r²SCANh, a hybrid of r²SCAN with a tenth of exact exchange, with spin. DFT starts from a learned potential's guess (PET-MAD or PET-OMat) where that lies near the starting structure, and from the starting structure too where the guess goes far. A few collinear magnetic orders are tried wherever a moment survives, and the relaxation keeps the starting symmetry unless such an order lowers it. All this is at 0 K, for perfectly ordered crystals, without zero-point energy, spin–orbit coupling, a Hubbard U or long-range dispersion forces. Here r²SCAN relaxes each crystal first and searches its magnetic orders. r²SCANh then relaxes it again on a coarser k-mesh, and its energy is corrected to the usual mesh by the change that r²SCAN shows between the two. That leaves an error of about 2 meV per atom in an insulator, and up to 20 in a metal. Where both functionals give a crystal no moments and a gap of over 0.15 eV, and r²SCAN shows that the coarser mesh displaces its structure, that is corrected in the same way."}, "notes": ["r²SCANh began from r²SCAN's result, and ran on a coarser k-mesh. Its energy is corrected to the usual mesh by the change that r²SCAN shows between the two, which in a metal leaves it uncertain by 5 to 20 meV per atom."], "values": {"volume_Å3_per_atom": 17.68, "density_g_per_cm3": 14.07, "formation_energy_eV_per_atom": -0.542, "band_gap_eV": 0.0, "magnetic_order": "none"}, "structure": {"cell": {"a": 6.565}, "sites": [["Au", "8c", 0.25, 0.25, 0.25], ["Hf", "4a", 0, 0, 0], ["Al", "4b", 0.5, 0.5, 0.5]], "relaxed_in": "r²SCANh", "starting_structure": "a calculated one from the Materials Project", "before_relaxation": {"space_group": "Fm-3m", "cell": {"a": 6.624}, "sites": [["Au", "8c", 0.25, 0.25, 0.25], ["Hf", "4a", 0, 0, 0], ["Al", "4b", 0.5, 0.5, 0.5]]}}, "notes_on_the_results": {"notes": ["Relaxed Au₂HfAl: space group Fm-3m, 4 atoms in the primitive cell, 17.68 Å³ per atom, 14.07 g/cm³", "Neighbours: Au has 4 Hf at 2.84 Å, 4 Al at 2.84 Å and 6 Au at 3.28 Å. Hf has 8 Au at 2.84 Å and 6 Al at 3.28 Å. Al has 8 Au at 2.84 Å and 6 Hf at 3.28 Å.", "Formation energy: −0.542 eV per atom, from fcc Au (space group Fm-3m), hcp Hf (space group P6_3/mmc) and fcc Al (space group Fm-3m).", "Magnetism: no moments. No lower state with moments came from a search in r²SCAN.", "r²SCAN had relaxed the crystal to 17.75 Å³ per atom.", "Band gap (r²SCANh): none, so it is a metal."]}, "run_times": {"this_calculation": ["r²SCAN single point, 6 runs (4 atoms): from 5 s (432 k-points, spin-polarised, light settings) to 7 s (14×14×14 k-mesh) on 4 vCPUs (AMD EPYC), summing to 35 s.", "r²SCAN relaxation, 2 runs (4 atoms, 4 steps): 7 s (8×8×8 k-mesh) and 17 s (14×14×14 k-mesh) on 4 vCPUs (AMD EPYC).", "r²SCANh relaxation (4 atoms, 7×7×7 k-mesh, 4 steps): 1.9 min on 16 vCPUs (AMD EPYC).", "Together these used 34 vCPU-minutes."]}}